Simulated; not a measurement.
{"step": "CoH(PF3)* → CoH* + PF3*", "face": "Co(0001)", "about": "Part of a network of reactions for the thermal atomic layer deposition of Co on itself. The slab was cut from the crystal at rev-vdW-DF2's lattice (a = 2.478, c = 4.003 Å), and is 6.0 Å thick, with its lowest 50% of atoms held. It's a magnet in rev-vdW-DF2, with up to 1.7 μB on an atom, and the learned potentials that proposed its structures take no spin. In rev-vdW-DF2's tests of this slab with Cl, CO and an adatom, a finer k-mesh than the energies' moved an energy of adsorption by up to 0.02 eV (1.2%), a wider cell (where the site was the same) by 0.01 eV (0.7%), and more held layers by 0.02 eV (0.9%), where the percentages are of those energies' mean size. r²SCAN+rVV10 makes the clean slab a stronger magnet than rev-vdW-DF2 does (1.80 μB an atom against 1.67), and can stand apart on it: counted from CH₄ and H₂, it puts a C atom 0.67 eV higher, against at most 0.13 on the pure metals without spin.", "method": "Plane-wave PAW DFT in our DFT code. rev-vdW-DF2 made the structures and vibrations, from starts that learned potentials proposed, and r²SCAN+rVV10, optB88-vdW and RPBE are single points on those structures. optB88-vdW is close kin to rev-vdW-DF2, so their agreement shows little, and RPBE has no dispersion, so it binds large fragments too weakly. A star marks what is adsorbed. Each fragment is alone in its cell on a clean face, where a film that grows is crowded and rough. Energies are electronic, with no zero-point energy unless they say so. The slab is Co64, with its lowest 32 atoms held, in a cell of 0.85 nm² by 22.5 Å, with a dipole correction. Its k-mesh is 2×2 shifted for structures and 3×3 shifted for energies, which are extrapolated from a Gaussian smearing of 0.2 eV. Each energy had a search for lower electronic states. rev-vdW-DF2's also tested for a magnet, and the other methods have spin only where it found one. Wavenumbers are with the slab held still, so by the reduced mass the stretch of a bond to one of its atoms is too low, by up to about half where that atom is much the lighter. Reactants and products are each at their lowest found, and apart, from runs that aren't among those timed here. Atoms count as bonded within 1.22 times the sum of their covalent radii plus 0.1 Å, and hollows of different stacking aren't told apart.", "search": "The learned potential PET-MAD began 18 scans and 40 guesses with the bonds half made, and refined the lowest, which it also tried at 24 other places. Another learned potential climbed from 32 copies of the lowest tops. DFT tried 3 of the lowest paths, and a lower one may exist. Moves between sites and conformers are taken to be faster than the step. One calculator jumped between all these structures, which is the likely cause of any warning on its trajectory's energy.", "known_errors": ["Against 15 barriers of small molecules on Ru, Rh, Ir and NiAl, derived from measurements (three are those of functionals that match molecular beams, one of them RPBE), the mean absolute error was 0.41 eV (46% of the mean size) in rev-vdW-DF2, 0.50 (55%) in r²SCAN+rVV10, 0.35 (39%) in optB88-vdW and 0.16 (18%) in RPBE. On average rev-vdW-DF2 put the 7 from the gas 0.56 eV (77%) too low, the 5 splittings on the surface 0.29 eV (31%) too low and the 3 recombinations 0.28 eV (22%) too high. In rev-vdW-DF2, 29 differences between them of over 0.2 eV (0.87 on average) were 58% off, and 86% had the right sign. So rev-vdW-DF2 missed our pass mark (0.2 eV and 25%, with differences under 50% off and 85% right in sign). RPBE met it. Trends between faces are barely tested. No measured case had a halogen, a precursor or a large ligand, or was on Mo or a silicide.", "In all 26 whole reactions that were checked against tabulated enthalpies (of metal halides, carbonyls and RuO₄), all four methods put the way from the gaseous precursor to the film too far uphill, by a mean 1.6 to 1.9 eV a molecule (47% to 57% of the mean size). Their spread doesn't show this error, and how it's shared among the steps is unknown.", "A random 162 steps were searched again on PET-MAD alone, about three times as hard and from another seed. In rev-vdW-DF2 its top was over 0.1 eV lower (about 14% of a typical barrier) in 24, and that much higher in 11. Only 10 of the lower ones were converged saddles that lead to the products, and those were at most 0.5 eV lower.", "As a test of the program alone, VASP made r²SCAN+rVV10 single points on the same structures for 1099 steps of smaller fragments without spin. Its barriers differed from our DFT code's by a mean 0.004 eV (0.6% of their mean size), and by at most 0.03."], "outcome": "The top is a saddle that was converged on DFT's forces, with a negative curvature along its mode. DFT relaxations from its two sides gave the structures before and after it. Those could stop at 0.05 eV/Å, so either may be a shelf and no true minimum.", "top_above_the_reactants_eV": {"rev-vdW-DF2": 0.49, "r²SCAN+rVV10": 0.66, "optB88-vdW": 0.47, "RPBE": 0.47, "range": "0.19 eV, 36% of their mean size (0.19 eV without RPBE)"}, "reaction_energy_eV": {"rev-vdW-DF2": 0.05, "r²SCAN+rVV10": 0.06, "optB88-vdW": 0.06, "RPBE": -0.05, "range": "0.11 eV, of values near zero (0.01 eV without RPBE)", "signs": "differ, but only by RPBE's"}, "rates": {"about": "By transition-state theory, at kT/h over the highest in free energy of the top and the two sides, with no tunnelling, diffusion or count of equivalent paths. Where two fragments meet, a constant is per site, and is to be multiplied by both coverages. The adsorbate's atoms vibrate harmonically on a rigid slab, with imaginary modes and those under 50 cm⁻¹ raised to that, which understates the entropy of what is loosely bound.", "°C": [200, 300, 400], "forward": {"rev-vdW-DF2_zero_point_change_to_the_top_eV": -0.01, "rev-vdW-DF2_prefactor_over_the_top_at_300_°C_per_s": "5.5e+12", "log10_rate_constant_per_s": {"rev-vdW-DF2": [7.6, 8.5, 9.2], "r²SCAN+rVV10": [5.8, 7.0, 7.9], "optB88-vdW": [7.7, 8.6, 9.3], "RPBE": [7.7, 8.6, 9.3], "range": [1.9, 1.6, 1.4], "range_without_RPBE": [1.9, 1.6, 1.4]}}, "backward": {"rev-vdW-DF2_zero_point_change_to_the_top_eV": -0.01, "rev-vdW-DF2_prefactor_over_the_top_at_300_°C_per_s": "3.8e+12", "log10_rate_constant_per_s": {"rev-vdW-DF2": [8.0, 8.9, 9.4], "r²SCAN+rVV10": [6.3, 7.4, 8.2], "optB88-vdW": [8.3, 9.1, 9.6], "RPBE": [7.2, 8.1, 8.8], "range": [2.0, 1.7, 1.4], "range_without_RPBE": [2.0, 1.7, 1.4]}}}, "in_rev-vdW-DF2": {"apart": {"CoH(PF3)*": "Co to 3 Co; P to 1 Co; H to 2 Co", "CoH*": "Co to 3 Co; H to 3 Co", "PF3*": "P to 1 Co"}, "along_the_path": {"before": {"eV_against_the_top_on_the_structures_mesh": -0.42, "parting_Co1–F4_Å": 2.13, "bonded": "Co to 3 Co; P to 1 Co; H to 1 Co"}, "top": {"eV_against_the_top_on_the_structures_mesh": 0.0, "parting_Co1–F4_Å": 3.43, "bonded": "Co to 3 Co; P to 2 Co; H to 1 Co"}, "after": {"eV_against_the_top_on_the_structures_mesh": -0.43, "parting_Co1–F4_Å": 4.63, "bonded": "Co to 3 Co; P to 1 Co; H to 1 Co"}}, "at_the_top": {"bonds_to_the_slab_Å": {"Co1–Co(s)": [2.23, 2.23, 2.3], "P3–Co(s)": [2.25, 2.28], "H6–Co(s)": [1.64]}, "own_bonds_Å": {"F2–P3": 1.61, "P3–F4": 1.62, "P3–F5": 1.6, "Co1–H6": 1.68}, "bader_charge_e": -0.29, "bader_charges_e": {"Co1": 0.25, "F2": -0.8, "P3": 2.11, "F4": -0.8, "F5": -0.81, "H6": -0.26}, "work_function_eV": {"clean": 5.21, "with_it": 5.24}, "d_band_centre_of_the_bonded_atoms_when_clean_eV": -1.39, "moment_of_the_cell_μB": {"clean": 106.89, "with_it": 107.54}, "largest_move_of_a_slab_atom_Å": 0.13, "wavenumbers_cm-1": "78i 10i 35 106 111 128 160 169 233 256 310 349 469 703 731 751 918 1373", "structure_Å": "Co1 0.00 0.00 1.70; F2 4.76 2.04 2.83; P3 3.55 1.37 1.99; F4 2.44 2.07 2.94; F5 3.57 -0.02 2.78; H6 -1.46 -0.82 1.74; Co(s) -1.44 -0.83 0.10; Co(s) 1.12 -0.86 -0.02; Co(s) -0.17 1.41 -0.02; Co(s) 2.30 1.32 0.13; Co(s) 4.76 1.33 0.06"}}, "notes_on_the_results": {"doubts": ["CoH(PF3)* has a ligand that touches its Co only by another atom than the usual P, which is 3.32 Å away."]}, "run_times": ["a search for a fragment's poses with the learned potential PET-MAD (70 atoms): 893 s on 16 vCPUs (AMD EPYC).", "a search for a step's saddles with the learned potential PET-MAD (70 atoms): 1,070 s on 16 vCPUs (Intel Xeon).", "rev-vdW-DF2 search for a saddle and its ends in our DFT code, with the learned potential PET-MAD choosing the steps, 3 runs (70 atoms): 1,321 to 1,985 s each on 16 vCPUs (AMD EPYC, Intel Xeon).", "rev-vdW-DF2 relaxation of a slab in our DFT code (64 atoms): 82 s on 16 vCPUs (Intel Xeon).", "rev-vdW-DF2 single point on a slab in our DFT code, with a search for lower electronic states, 3 runs (64 to 70 atoms): 138 to 294 s each on 16 vCPUs (Intel Xeon).", "r²SCAN+rVV10 single point on a slab in our DFT code, with a search for lower electronic states, 2 runs (64 to 70 atoms): 241 to 1,102 s each on 16 vCPUs (AMD EPYC, Intel Xeon).", "optB88-vdW single point on a slab in our DFT code, with a search for lower electronic states, 2 runs (64 to 70 atoms): 277 to 361 s each on 16 vCPUs (Intel Xeon).", "RPBE single point on a slab in our DFT code, with a search for lower electronic states, 2 runs (64 to 70 atoms): 124 to 348 s each on 16 vCPUs (AMD EPYC, Intel Xeon).", "searches for saddles and their ends with a learned potential, and not DFT (70 atoms): 14 s on one shared H100.", "rev-vdW-DF2 relaxation of a held top in our DFT code, with the learned potential PET-MAD choosing the steps (70 atoms): 131 s on 16 vCPUs (Intel Xeon).", "rev-vdW-DF2 force constants of an adsorbate by finite differences in our DFT code (70 atoms): 799 s on 16 vCPUs (AMD EPYC)."]}